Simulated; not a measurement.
{"formula": "Np3ZrP4", "space_group": "Cmmm", "property": "plasma frequency and Fermi velocity", "method": {"name": "r²SCAN", "program": "The DFT code and BoltzTraP2 26.3.1", "known_error": "In our tests on 28 metals, its plasma frequencies missed the measured ones by 13% in the median and were mostly too high, most of all in the magnets Fe and FeSn, at 1.7 and 2.6 times the measured."}, "notes": ["BoltzTraP2 interpolated the bands from 826 irreducible k-points. The sums over the Fermi surface are at 300 K, without spin–orbit coupling. The plasma frequency is Drude's, unscreened. All electrons are taken to have one mean free path λ, which isn't calculated. Correlations that make electrons heavier are left out.", "In reality an actinide's 5f bands are much changed by spin–orbit coupling and by correlation, which are left out, so these figures are only a rough guide wherever those bands reach the Fermi level.", "These are the figures of the magnetic order that is given, and can change much with that order.", "The remaining notes are on the crystal's structure and ground state.", "A partly filled 5f shell has several states in r²SCAN, and a calculation can end in one that is up to 0.1 eV per atom above the lowest, with another gap and another ranking of the magnetic orders. In our tests, r²SCAN's volumes for metals with moments on uranium, plutonium or americium ran from 6% too small to 15% too large.", "The ground state's moments on neptunium are the spins alone, without the orbital moments that spin–orbit coupling brings. The real moments on neptunium, and their order, may be quite different, and in many such metals they vanish.", "DFT can miss strong correlation in the 5f bands of neptunium, so the real states at the Fermi level may be quite different.", "r²SCAN can give a metal moments that are too large, or that the real one lacks, and can choose the wrong order."], "caution": "The crystal's structure or ground state is in some doubt; see the notes after the results.", "structure": {"cell": {"a": 7.957, "b": 11.228, "c": 3.989}, "sites": [["Np", "2a", 0, 0, 0], ["Np", "4f", 0.25, 0.25, 0.5], ["Zr", "2b", 0.5, 0, 0], ["P", "4h", 0.2648, 0, 0.5], ["P", "4i", 0, 0.2574, 0]], "relaxed_in": "r²SCAN", "starting_structure": "a calculated one from the Alexandria database"}, "values": {"plasma_frequency_eV": 3.26, "rms_fermi_velocity_1e5_m_per_s": 4.18, "resistivity_times_mean_free_path_1e-16_ohm_m2": 22.3, "lowest_plasma_frequency_eV": 2.92, "highest_plasma_frequency_eV": 3.63, "resistivity_times_mean_free_path_along_best_axis_1e-16_ohm_m2": 18.7, "resistivity_times_mean_free_path_along_worst_axis_1e-16_ohm_m2": 26.9, "spin_polarisation_of_current_percent": -44}, "ground_state": {"method": "r²SCAN", "program": "dft", "energy_above_hull_meV_per_atom": 0, "magnetic_order": "ferromagnetic", "kind_of_order_is_decided_in_this_method": false}, "notes_on_the_results": {"notes": ["The plasma frequency is 3.63 eV along c, 3.19 along b and 2.92 along a, with a root mean square of 3.26.", "The resistivity times λ is 18.7 × 10⁻¹⁶ Ω m² along c, 22.7 along b and 26.9 along a, with a harmonic mean of 22.3.", "The mean plasma frequency is 1.72 eV for the majority spin and 2.77 eV for the minority spin, which add in squares. In these sums the two spins have 0.35 and 0.17 states per eV and atom, with root-mean-square velocities of 2.69 and 6.20 × 10⁵ m/s. With one relaxation time, the current's spin polarisation is 44%, in favour of the minority spin.", "The remaining notes are on the crystal's structure and ground state.", "The magnetic order is undecided, since an order that lay near or below parallel spins in rougher runs has no final run on this structure.", "Relaxing the crystal in its magnetic order failed or led to another order, so its structure is not its own minimum.", "A distortion to a lower symmetry strains the crystal by up to 0.4%, which is averaged out in the structure that is given."]}, "run_times": {"this_property": ["r²SCAN single point with band energies, 6 runs (8 atoms, 540 k-points, spin-polarised): from 3.0 min (bands at 113 k-points) to 4.0 min (bands at 320 k-points) on 16 vCPUs (AMD EPYC), summing to 20 min.", "BoltzTraP2, band interpolation and Boltzmann transport, 3 runs (8 atoms, 8 bands): from 4 s (113 irreducible k-points) to 6 s (826 irreducible k-points) on 4 vCPUs (AMD EPYC), summing to 14 s.", "Together these used 5.3 vCPU-hours."]}}